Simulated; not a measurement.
{"material": "ErBi on β-Ga₂O₃(-201)", "family": "contacts to zinc oxide and gallium oxide", "design": {"semiconductor": "beta-Ga2O3", "face": "(-201)", "contact": "ErBi"}, "name": "ErBi on β-Ga₂O₃(-201)", "semiconductor": "beta-Ga2O3", "semiconductor_face": "(-201)", "contact": "ErBi", "contact_structure": "relaxed from COD 1539423", "contact_space_group": "Fm-3m", "spin": "none, so any magnetic order is left out", "terminating_element": null, "segregated_element": null, "method": "Periodic cells of alternating semiconductor and contact, each with two interfaces and its own orientation of the contact, which takes the strain. The learned potential PET-MAD chose each cell's endings and arrangement. The DFT code then relaxed all but the semiconductor's middle in r²SCAN (PAW, 480 eV). That build's own runs of the bulk crystals set its energies and levels against tables of the crystals' lattices, energies of formation and HSE06 band edges. A barrier joins r²SCAN's Fermi level to the bulk's HSE06 band edges through the electrostatic potential in that middle. It and the interface energy are means of the cell's two interfaces. The interface energy is against the bulk semiconductor and the strained contact, whose strain energy is the learned potential's, at the chemical potentials given, which are in the middle of any range that is left free, and against the pure element for any added atoms. That with no reservoir has each cell at the potentials that favour it least, of those that the two crystals allow. A relaxation has settled once its forces are under 0.12 eV/Å and the next step promises under 0.03 eV, or once they are under 0.35 eV/Å and two steps have gained under 0.03 eV.", "check_against_measurements": {"summary": "This method failed its comparison with measurements on such contacts. Against published electron barriers of 28 contacts on ZnO and β-Ga₂O₃, it was 0.57 eV off (root mean square), and 0.28 eV too low on average. The difference between two contacts was 0.75 eV off, which is worse than the 0.25 eV of predicting none, as it makes barriers vary with the metal far more than measured ones do. Compounds and interface energies are unchecked. That comparison came before the search was made to favour stoichiometric faces, and a rerun of most of its cases was still worse than predicting none. The calculated gaps of ZnO and β-Ga₂O₃ are only 2.50 and 4.19 eV, against a measured 3.35 (as quoted in Allen's thesis, University of Canterbury, 2008) and 4.88 (as quoted by Mock et al., Physical Review B 96, 245205, 2017), so hole barriers are probably too low. So these values are this method's, and aren't known to be a real contact's.", "properties": {}}, "notes": ["the 4f electrons of Er are held in the core, as for a trivalent atom", "every interface is clean and at 0 K; the search lets the outer 3 to 4 Å of each crystal mix, which for a reactive metal can take up most or all of the contact, as that may be only 11 Å thick", "the search is short and can miss the lowest arrangement, and the barriers have no image lowering or band bending", "the k-mesh is shifted to leave out the zone's centre, so states at a band's very edge aren't sampled; a negative barrier means that the Fermi level lies in the band, and its size is rough", "the learned potential was given Y in place of Er", "in choosing the cells, any more or less O than a stoichiometric face has was priced at whichever end of the semiconductor's range of chemical potentials favours it least"], "caution": "Some of these results are doubtful; see the notes after them.", "electron_barrier_eV": -0.03, "hole_barrier_eV": 4.21, "hse06_band_gap_eV": 4.19, "interface_energy_J_per_m2": -3.34, "interface_energy_with_no_reservoir_J_per_m2": -0.57, "values_are": "means over the cells", "cells_without_a_result": 0, "barrier_standard_error_eV": null, "barrier_standard_error_is": null, "chemical_potentials_against_the_elements_eV": {"Ga": -2.61, "O": -1.74, "Er": -1.04, "Bi": -1.04}, "cells": [{"contact_face": "(111)", "contact_strains_percent": [3.1, -3.8], "area_angstrom2": 67.2, "formula": "Bi12Er18Ga59O99", "electron_barrier_eV": 0.31, "hole_barrier_eV": 3.87, "interface_energy_J_per_m2": -3.55, "rough_electron_barriers_at_the_semiconductors_upper_and_lower_faces_from_the_field_in_its_middle_eV": null, "k_mesh": [4, 4, 1], "largest_force_eV_per_angstrom": 0.051, "relaxation_settled": true, "thickest_mixed_layer_angstrom": 1.9, "contact_atoms": 30, "contact_atoms_over_3.6_angstrom_from_the_semiconductors": 15, "structure_from_the_learned_potential": {"lattice_angstrom": [[4.557, 7.369, 0.0], [-4.557, 7.369, 0.0], [-1.816, 1.153, 38.604]], "species": ["Bi", "Bi", "Bi", "Bi", "Er", "Er", "Er", "Er", "O", "O", "O", "O", "O", "O", "O", "O", "O", "Er", "Ga", "Ga", "Ga", "Ga", "Ga", "Ga", "O", "O", "O", "O", "O", "O", "O", "O", "O", "Ga", "Ga", "Ga", "Ga", "Ga", "Ga", "O", "O", "O", "O", "O", "O", "O", "O", "O", "Ga", "Ga", "Ga", "Ga", "Ga", "Ga", "O", "O", "O", "O", "O", "O", "O", "O", "O", "Ga", "Ga", "Ga", "Ga", "Ga", "Ga", "O", "O", "O", "O", "O", "O", "O", "O", "O", "Ga", "Ga", "Ga", "Ga", "Ga", "Ga", "O", "O", "O", "O", "O", "O", "O", "O", "O", "Ga", "Ga", "Ga", "Ga", "Ga", "Ga", "O", "O", "O", "O", "O", "O", "O", "O", "O", "Ga", "Ga", "Ga", "Ga", "Ga", "Ga", "O", "O", "O", "O", "O", "O", "O", "O", "O", "Ga", "Ga", "Ga", "Ga", "Ga", "Ga", "O", "O", "O", "O", "O", "O", "O", "O", "O", "Ga", "Ga", "Ga", "Ga", "Ga", "Ga", "O", "O", "O", "O", "O", "O", "O", "O", "O", "Ga", "Ga", "Ga", "Ga", "Ga", "Er", "O", "O", "O", "O", "O", "O", "O", "O", "Er", "O", "Er", "Er", "Er", "Bi", "Bi", "Bi", "Bi", "Er", "Er", "Er", "Er", "Bi", "Bi", "Bi", "Bi", "Er", "Er", "Er", "Er"], "cartesian_positions_angstrom": [[-0.846, 8.814, -15.297], [-0.67, 1.46, -15.284], [1.516, 12.172, -15.194], [1.512, 5.199, -14.902], [1.516, 8.933, -13.295], [-0.199, 13.707, -13.024], [-1.326, 6.338, -13.029], [-3.038, 9.764, -12.97], [-3.04, 7.503, -12.503], [2.918, 7.626, -12.005], [0.114, 7.63, -12.008], [1.521, 4.256, -11.473], [-1.386, 4.814, -11.408], [-0.126, 12.181, -11.407], [1.521, 9.82, -11.302], [0.063, 2.202, -11.291], [-1.582, 9.573, -11.291], [1.512, 6.298, -11.144], [1.522, 11.591, -10.623], [3.094, 8.8, -10.38], [-0.058, 8.802, -10.379], [-0.039, 3.87, -10.298], [-1.479, 11.242, -10.299], [-3.04, 8.686, -10.142], [1.517, 7.913, -9.485], [-1.503, 7.853, -9.44], [-0.019, 0.485, -9.436], [2.916, 5.573, -9.231], [0.122, 5.571, -9.231], [-0.068, 10.398, -9.26], [-1.452, 3.029, -9.261], [-3.038, 5.444, -9.163], [1.519, 3.008, -9.188], [-1.498, 6.258, -8.541], [-0.021, 13.626, -8.54], [1.519, 6.45, -8.303], [-0.005, 10.264, -7.396], [-1.514, 2.896, -7.397], [1.519, 2.929, -7.324], [-1.506, 11.194, -6.874], [-0.013, 3.826, -6.874], [1.519, 11.142, -6.877], [-1.505, 6.19, -6.691], [-0.013, 13.558, -6.689], [3.02, 8.567, -6.702], [0.016, 8.567, -6.701], [-3.038, 8.591, -6.681], [1.519, 6.204, -6.548], [-1.522, 7.935, -5.626], [0.001, 0.567, -5.627], [1.518, 7.959, -5.565], [3.056, 5.228, -5.532], [-0.02, 5.228, -5.533], [-3.039, 5.234, -5.597], [3.053, 6.986, -4.595], [-0.016, 6.986, -4.595], [-3.039, 6.974, -4.617], [-1.537, 4.577, -4.58], [0.017, 11.946, -4.581], [1.518, 4.575, -4.574], [-1.517, 9.456, -4.429], [-0.003, 2.087, -4.429], [1.519, 9.452, -4.399], [-1.519, 2.919, -3.778], [0.0, 10.288, -3.778], [1.519, 2.919, -3.778], [3.038, 6.838, -2.711], [0.0, 6.838, -2.711], [-3.038, 6.838, -2.711], [-1.519, 7.698, -2.136], [0.0, 0.329, -2.136], [1.519, 7.698, -2.136], [3.038, 5.181, -1.928], [0.0, 5.181, -1.928], [-3.038, 5.181, -1.928], [-1.519, 2.778, -1.917], [0.0, 10.147, -1.917], [1.519, 2.778, -1.917], [-1.519, 4.521, -0.912], [0.0, 11.89, -0.912], [1.519, 4.521, -0.912], [-1.519, 9.18, -0.887], [0.0, 1.811, -0.887], [1.519, 9.18, -0.887], [-1.519, 10.923, 0.118], [0.0, 3.554, 0.118], [1.519, 10.923, 0.118], [3.038, 8.52, 0.129], [0.0, 8.52, 0.129], [-3.038, 8.52, 0.129], [-1.519, 6.003, 0.337], [0.0, 13.372, 0.337], [1.519, 6.003, 0.337], [3.038, 6.863, 0.912], [0.0, 6.863, 0.912], [-3.038, 6.863, 0.912], [-1.519, 10.782, 1.979], [0.0, 3.413, 1.979], [1.519, 10.782, 1.979], [-1.519, 4.273, 2.554], [0.0, 11.642, 2.554], [1.519, 4.273, 2.554], [-1.519, 9.124, 2.762], [0.0, 1.755, 2.762], [1.519, 9.124, 2.762], [3.038, 6.722, 2.774], [0.0, 6.722, 2.774], [-3.038, 6.722, 2.774], [3.038, 8.465, 3.778], [0.0, 8.465, 3.778], [-3.038, 8.465, 3.778], [-1.519, 5.754, 3.804], [0.0, 13.123, 3.804], [1.519, 5.754, 3.804], [-1.519, 7.504, 4.792], [-0.0, 0.115, 4.83], [1.513, 7.487, 4.836], [3.039, 5.118, 4.85], [-0.002, 5.116, 4.838], [-3.04, 5.106, 4.832], [-1.508, 2.572, 5.016], [-0.003, 9.93, 5.056], [1.538, 2.575, 5.032], [-1.511, 10.825, 5.606], [0.01, 3.437, 5.566], [1.532, 10.805, 5.58], [-1.556, 7.393, 6.629], [1.522, 7.326, 6.702], [-0.028, 14.688, 6.694], [-3.064, 8.222, 7.238], [3.023, 8.211, 7.268], [-0.019, 8.159, 7.301], [-1.626, 5.776, 7.461], [0.025, 3.358, 7.421], [1.532, 10.654, 7.422], [-1.521, 10.663, 7.478], [1.472, 5.682, 7.55], [-0.055, 13.088, 7.606], [-0.12, 5.132, 8.396], [-3.082, 9.756, 8.388], [0.046, 9.697, 8.407], [3.034, 9.737, 8.505], [-3.068, 5.021, 8.568], [2.976, 4.974, 8.633], [0.035, 1.667, 9.409], [-1.454, 4.118, 9.419], [0.132, 11.303, 9.525], [-1.535, 9.06, 9.563], [1.556, 9.064, 9.567], [1.617, 3.894, 9.716], [2.914, 6.393, 9.848], [-3.126, 6.439, 9.962], [-0.095, 6.383, 10.016], [4.409, 7.39, 10.2], [-1.599, 7.393, 10.416], [1.653, 7.403, 10.844], [0.799, 10.322, 11.086], [-2.218, 10.1, 11.181], [-0.395, 4.474, 11.418], [3.48, 8.065, 11.693], [-2.287, 8.26, 11.972], [0.467, 8.582, 11.743], [-0.796, 10.948, 12.03], [2.173, 10.947, 12.102], [1.293, 6.164, 12.347], [-1.292, 5.84, 12.902], [1.038, 3.187, 12.502], [0.349, 0.959, 13.18], [0.05, 13.466, 13.397], [2.724, 4.965, 13.335], [-0.214, 7.526, 13.418], [-2.877, 4.797, 13.776], [-0.294, 3.444, 15.795], [2.038, 7.248, 15.843], [-2.473, 7.37, 15.966], [-0.382, 10.722, 15.938], [-0.289, 13.449, 17.709], [-2.651, 9.778, 17.848], [1.988, 9.727, 17.769], [-0.265, 5.998, 17.7], [-0.326, 1.178, 19.728], [2.002, 4.938, 19.644], [-2.576, 4.905, 19.611], [-0.304, 8.486, 19.645], [-0.287, 11.022, 21.405], [-2.566, 7.355, 21.567], [1.952, 7.372, 21.588], [-0.295, 3.808, 21.501]]}, "structure_relaxed_in_r2scan": {"lattice_angstrom": [[4.557, 7.369, 0.0], [-4.557, 7.369, 0.0], [-1.807, 1.109, 38.193]], "species": ["Bi", "Bi", "Bi", "Bi", "Er", "Er", "Er", "Er", "O", "O", "O", "O", "O", "O", "O", "O", "O", "Er", "Ga", "Ga", "Ga", "Ga", "Ga", "Ga", "O", "O", "O", "O", "O", "O", "O", "O", "O", "Ga", "Ga", "Ga", "Ga", "Ga", "Ga", "O", "O", "O", "O", "O", "O", "O", "O", "O", "Ga", "Ga", "Ga", "Ga", "Ga", "Ga", "O", "O", "O", "O", "O", "O", "O", "O", "O", "Ga", "Ga", "Ga", "Ga", "Ga", "Ga", "O", "O", "O", "O", "O", "O", "O", "O", "O", "Ga", "Ga", "Ga", "Ga", "Ga", "Ga", "O", "O", "O", "O", "O", "O", "O", "O", "O", "Ga", "Ga", "Ga", "Ga", "Ga", "Ga", "O", "O", "O", "O", "O", "O", "O", "O", "O", "Ga", "Ga", "Ga", "Ga", "Ga", "Ga", "O", "O", "O", "O", "O", "O", "O", "O", "O", "Ga", "Ga", "Ga", "Ga", "Ga", "Ga", "O", "O", "O", "O", "O", "O", "O", "O", "O", "Ga", "Ga", "Ga", "Ga", "Ga", "Ga", "O", "O", "O", "O", "O", "O", "O", "O", "O", "Ga", "Ga", "Ga", "Ga", "Ga", "Er", "O", "O", "O", "O", "O", "O", "O", "O", "Er", "O", "Er", "Er", "Er", "Bi", "Bi", "Bi", "Bi", "Er", "Er", "Er", "Er", "Bi", "Bi", "Bi", "Bi", "Er", "Er", "Er", "Er"], "cartesian_positions_angstrom": [[-0.889, 8.833, -15.116], [-0.63, 1.471, -15.111], [1.514, 12.204, -15.001], [1.51, 5.274, -14.704], [1.518, 8.925, -13.249], [-0.178, 13.785, -12.958], [-1.34, 6.414, -12.961], [-3.038, 9.923, -12.96], [-3.038, 7.521, -12.18], [2.91, 7.63, -11.942], [0.124, 7.63, -11.943], [1.52, 4.279, -11.422], [-1.363, 4.869, -11.364], [-0.154, 12.238, -11.364], [1.519, 9.848, -11.28], [0.037, 2.238, -11.322], [-1.556, 9.608, -11.322], [1.516, 6.31, -11.142], [1.52, 11.643, -10.698], [3.1, 8.809, -10.377], [-0.062, 8.81, -10.377], [-0.024, 3.858, -10.288], [-1.494, 11.228, -10.288], [-3.038, 8.549, -10.372], [1.519, 7.914, -9.463], [-1.515, 7.863, -9.434], [-0.004, 0.494, -9.435], [2.911, 5.565, -9.202], [0.127, 5.565, -9.202], [-0.095, 10.382, -9.236], [-1.424, 3.013, -9.236], [-3.038, 5.413, -9.143], [1.519, 2.96, -9.227], [-1.501, 6.26, -8.571], [-0.018, 13.628, -8.571], [1.519, 6.442, -8.31], [-0.01, 10.271, -7.404], [-1.509, 2.902, -7.404], [1.519, 2.901, -7.401], [-1.524, 11.165, -6.846], [0.004, 3.797, -6.846], [1.519, 11.118, -6.841], [-1.506, 6.19, -6.686], [-0.014, 13.558, -6.686], [3.022, 8.588, -6.656], [0.016, 8.588, -6.656], [-3.038, 8.604, -6.637], [1.519, 6.214, -6.539], [-1.521, 7.937, -5.637], [0.002, 0.568, -5.637], [1.519, 7.964, -5.567], [3.052, 5.225, -5.551], [-0.014, 5.225, -5.551], [-3.038, 5.238, -5.615], [3.056, 6.981, -4.583], [-0.018, 6.981, -4.583], [-3.038, 6.967, -4.604], [-1.534, 4.575, -4.578], [0.014, 11.944, -4.579], [1.519, 4.582, -4.554], [-1.516, 9.438, -4.391], [-0.003, 2.07, -4.391], [1.519, 9.435, -4.362], [-1.519, 2.919, -3.778], [0.0, 10.288, -3.778], [1.519, 2.919, -3.778], [3.038, 6.838, -2.711], [0.0, 6.838, -2.711], [-3.038, 6.838, -2.711], [-1.519, 7.698, -2.136], [0.0, 0.329, -2.136], [1.519, 7.698, -2.136], [3.038, 5.181, -1.928], [0.0, 5.181, -1.928], [-3.038, 5.181, -1.928], [-1.519, 2.778, -1.917], [0.0, 10.147, -1.917], [1.519, 2.778, -1.917], [-1.519, 4.521, -0.912], [0.0, 11.89, -0.912], [1.519, 4.521, -0.912], [-1.519, 9.18, -0.887], [0.0, 1.811, -0.887], [1.519, 9.18, -0.887], [-1.519, 10.923, 0.118], [0.0, 3.554, 0.118], [1.519, 10.923, 0.118], [3.038, 8.52, 0.129], [0.0, 8.52, 0.129], [-3.038, 8.52, 0.129], [-1.519, 6.003, 0.337], [0.0, 13.372, 0.337], [1.519, 6.003, 0.337], [3.038, 6.863, 0.912], [0.0, 6.863, 0.912], [-3.038, 6.863, 0.912], [-1.519, 10.782, 1.979], [0.0, 3.413, 1.979], [1.519, 10.782, 1.979], [-1.519, 4.273, 2.554], [0.0, 11.642, 2.554], [1.519, 4.273, 2.554], [-1.519, 9.124, 2.762], [0.0, 1.755, 2.762], [1.519, 9.124, 2.762], [3.038, 6.722, 2.774], [0.0, 6.722, 2.774], [-3.038, 6.722, 2.774], [3.038, 8.465, 3.778], [0.0, 8.465, 3.778], [-3.038, 8.465, 3.778], [-1.519, 5.754, 3.804], [0.0, 13.123, 3.804], [1.519, 5.754, 3.804], [-1.516, 7.5, 4.786], [-0.002, 0.116, 4.818], [1.513, 7.486, 4.823], [3.039, 5.097, 4.814], [-0.001, 5.094, 4.801], [-3.039, 5.085, 4.801], [-1.51, 2.584, 4.988], [0.0, 9.945, 5.023], [1.536, 2.591, 4.995], [-1.511, 10.816, 5.615], [0.009, 3.43, 5.582], [1.532, 10.798, 5.602], [-1.546, 7.372, 6.646], [1.524, 7.322, 6.716], [-0.028, 14.687, 6.712], [-3.056, 8.227, 7.194], [3.021, 8.221, 7.245], [-0.015, 8.175, 7.271], [-1.6, 5.75, 7.457], [0.027, 3.342, 7.418], [1.536, 10.638, 7.432], [-1.519, 10.655, 7.467], [1.478, 5.677, 7.539], [-0.045, 13.068, 7.577], [-0.094, 5.112, 8.432], [-3.076, 9.735, 8.39], [0.04, 9.681, 8.439], [3.036, 9.724, 8.538], [-3.058, 5.012, 8.579], [2.989, 4.964, 8.639], [0.036, 1.619, 9.379], [-1.446, 4.104, 9.434], [0.128, 11.305, 9.523], [-1.539, 9.047, 9.54], [1.544, 9.051, 9.575], [1.583, 3.9, 9.67], [2.918, 6.39, 9.838], [-3.119, 6.441, 9.922], [-0.1, 6.378, 10.018], [4.417, 7.368, 10.244], [-1.601, 7.391, 10.458], [1.653, 7.408, 10.862], [0.746, 10.335, 11.138], [-2.306, 10.108, 11.177], [-0.442, 4.503, 11.433], [3.446, 8.06, 11.694], [-2.402, 8.29, 11.906], [0.426, 8.577, 11.767], [-0.874, 10.964, 11.984], [2.128, 11.009, 12.111], [1.299, 6.139, 12.344], [-1.316, 5.934, 12.787], [0.909, 3.162, 12.436], [0.337, 1.016, 13.162], [0.11, 13.509, 13.29], [2.844, 5.058, 13.283], [-0.122, 7.464, 13.448], [-2.828, 4.895, 13.769], [-0.338, 3.488, 15.743], [2.066, 7.306, 15.804], [-2.459, 7.394, 15.898], [-0.362, 10.822, 15.856], [-0.253, 13.475, 17.608], [-2.634, 9.808, 17.721], [1.965, 9.771, 17.687], [-0.274, 6.039, 17.596], [-0.312, 1.18, 19.561], [2.01, 4.946, 19.504], [-2.57, 4.919, 19.496], [-0.301, 8.491, 19.519], [-0.29, 11.012, 21.237], [-2.573, 7.355, 21.407], [1.968, 7.365, 21.421], [-0.287, 3.778, 21.277]]}}, {"contact_face": "(111)", "contact_strains_percent": [3.1, -3.8], "area_angstrom2": 67.2, "formula": "Bi12Er18Ga54O90", "electron_barrier_eV": -0.37, "hole_barrier_eV": 4.55, "interface_energy_J_per_m2": -3.13, "k_mesh": [4, 4, 1], "largest_force_eV_per_angstrom": 0.061, "relaxation_settled": true, "thickest_mixed_layer_angstrom": 1.5, "contact_atoms": 30, "contact_atoms_over_3.6_angstrom_from_the_semiconductors": 17, "structure_from_the_learned_potential": {"lattice_angstrom": [[4.557, 7.369, 0.0], [-4.557, 7.369, 0.0], [-2.836, -2.306, 35.814]], "species": ["Bi", "Bi", "Bi", "Bi", "Er", "Er", "Er", "Er", "O", "O", "O", "O", "O", "O", "O", "O", "O", "Er", "Ga", "Ga", "Ga", "Ga", "Ga", "Ga", "O", "O", "O", "O", "O", "O", "O", "O", "O", "Ga", "Ga", "Ga", "Ga", "Ga", "Ga", "O", "O", "O", "O", "O", "O", "O", "O", "O", "Ga", "Ga", "Ga", "Ga", "Ga", "Ga", "O", "O", "O", "O", "O", "O", "O", "O", "O", "Ga", "Ga", "Ga", "Ga", "Ga", "Ga", "O", "O", "O", "O", "O", "O", "O", "O", "O", "Ga", "Ga", "Ga", "Ga", "Ga", "Ga", "O", "O", "O", "O", "O", "O", "O", "O", "O", "Ga", "Ga", "Ga", "Ga", "Ga", "Ga", "O", "O", "O", "O", "O", "O", "O", "O", "O", "Ga", "Ga", "Ga", "Ga", "Ga", "Ga", "O", "O", "O", "O", "O", "O", "O", "O", "O", "Ga", "Ga", "Ga", "Ga", "Ga", "Ga", "O", "O", "O", "O", "O", "O", "O", "O", "O", "Ga", "Ga", "Ga", "Ga", "Ga", "Ga", "Er", "O", "O", "O", "O", "O", "O", "O", "O", "O", "Er", "Er", "Er", "Er", "Bi", "Bi", "Bi", "Bi", "Er", "Er", "Er", "Er", "Bi", "Bi", "Bi", "Bi", "Er", "Er", "Er", "Er"], "cartesian_positions_angstrom": [[-0.115, 10.713, -12.87], [2.206, 7.316, -12.445], [-2.618, 7.137, -12.65], [-0.182, 3.693, -12.626], [-0.389, 8.167, -10.824], [-1.958, 11.976, -10.842], [1.809, 11.192, -10.346], [0.465, 1.665, -10.374], [0.758, 9.336, -9.378], [-2.014, 8.59, -9.14], [-0.004, 6.562, -9.168], [-2.713, 5.675, -9.168], [-0.204, 11.566, -9.436], [1.294, 3.504, -9.328], [2.509, 5.822, -9.077], [4.318, 7.562, -9.133], [-1.305, 2.633, -9.168], [2.202, 7.881, -8.593], [0.022, 13.211, -8.575], [-1.662, 6.903, -8.345], [0.949, 5.184, -8.299], [0.08, 10.234, -7.785], [1.844, 2.534, -7.784], [-1.383, 3.058, -7.351], [0.162, 3.982, -7.026], [0.058, 8.608, -6.726], [1.539, 11.171, -7.031], [-1.46, 11.028, -7.039], [1.526, 6.191, -6.658], [-0.032, 13.472, -6.686], [-1.512, 6.27, -6.604], [-3.063, 8.546, -6.63], [3.036, 8.686, -6.636], [-1.506, 7.962, -5.571], [-0.002, 0.524, -5.586], [1.498, 7.942, -5.533], [3.044, 5.16, -5.68], [0.036, 5.276, -5.52], [-3.068, 5.219, -5.647], [3.037, 6.984, -4.616], [0.004, 6.998, -4.575], [-3.058, 6.952, -4.592], [-1.515, 4.512, -4.71], [-0.008, 11.908, -4.634], [1.553, 4.564, -4.601], [-1.517, 9.432, -4.385], [-0.002, 2.09, -4.432], [1.519, 9.446, -4.381], [-1.519, 2.919, -3.778], [0.0, 10.288, -3.778], [1.519, 2.919, -3.778], [3.038, 6.838, -2.711], [0.0, 6.838, -2.711], [-3.038, 6.838, -2.711], [-1.519, 7.698, -2.136], [0.0, 0.329, -2.136], [1.519, 7.698, -2.136], [3.038, 5.181, -1.928], [0.0, 5.181, -1.928], [-3.038, 5.181, -1.928], [-1.519, 2.778, -1.917], [0.0, 10.147, -1.917], [1.519, 2.778, -1.917], [-1.519, 4.521, -0.912], [0.0, 11.89, -0.912], [1.519, 4.521, -0.912], [-1.519, 9.18, -0.887], [0.0, 1.811, -0.887], [1.519, 9.18, -0.887], [-1.519, 10.923, 0.118], [0.0, 3.554, 0.118], [1.519, 10.923, 0.118], [3.038, 8.52, 0.129], [0.0, 8.52, 0.129], [-3.038, 8.52, 0.129], [-1.519, 6.003, 0.337], [0.0, 13.372, 0.337], [1.519, 6.003, 0.337], [3.038, 6.863, 0.912], [0.0, 6.863, 0.912], [-3.038, 6.863, 0.912], [-1.519, 10.782, 1.979], [0.0, 3.413, 1.979], [1.519, 10.782, 1.979], [-1.519, 4.273, 2.554], [0.0, 11.642, 2.554], [1.519, 4.273, 2.554], [-1.519, 9.124, 2.762], [0.0, 1.755, 2.762], [1.519, 9.124, 2.762], [3.038, 6.722, 2.774], [0.0, 6.722, 2.774], [-3.038, 6.722, 2.774], [3.038, 8.465, 3.778], [0.0, 8.465, 3.778], [-3.038, 8.465, 3.778], [-1.519, 5.754, 3.804], [0.0, 13.123, 3.804], [1.519, 5.754, 3.804], [-1.534, 7.491, 4.833], [0.016, 0.123, 4.833], [1.52, 7.482, 4.825], [3.037, 5.126, 4.874], [0.002, 5.126, 4.875], [-3.038, 5.123, 4.86], [-1.5, 2.55, 5.073], [-0.017, 9.918, 5.073], [1.52, 2.551, 5.1], [-1.525, 10.826, 5.599], [0.008, 3.458, 5.602], [1.521, 10.798, 5.505], [1.52, 7.214, 6.655], [0.01, 14.687, 6.667], [-1.53, 7.314, 6.666], [3.023, 8.121, 7.249], [0.015, 8.118, 7.246], [-3.037, 8.166, 7.358], [1.52, 10.678, 7.398], [-0.021, 3.284, 7.495], [-1.495, 10.654, 7.492], [-0.026, 13.056, 7.53], [-1.496, 5.683, 7.53], [1.518, 5.639, 7.606], [3.007, 9.688, 8.28], [0.032, 9.684, 8.272], [-3.041, 5.067, 8.41], [-3.037, 9.713, 8.457], [3.053, 5.036, 8.647], [-0.016, 5.038, 8.649], [1.518, 9.055, 9.43], [1.524, 3.93, 9.603], [-1.361, 9.12, 9.597], [-0.145, 1.744, 9.6], [-1.606, 4.06, 9.622], [0.102, 11.438, 9.62], [-3.037, 6.612, 9.857], [-0.004, 6.424, 9.945], [3.036, 6.42, 9.946], [1.517, 7.42, 10.4], [-1.44, 7.496, 10.676], [4.478, 7.481, 10.668], [-1.354, 2.667, 10.992], [-0.127, 10.034, 10.982], [1.54, 3.142, 11.328], [-3.026, 5.05, 11.397], [-3.015, 8.653, 11.66], [2.983, 8.299, 11.672], [0.08, 8.298, 11.67], [1.536, 10.391, 12.007], [-0.108, 3.6, 12.067], [-1.371, 10.974, 12.061], [-1.659, 6.362, 12.398], [0.159, 13.733, 12.392], [1.53, 6.279, 13.11], [1.534, 8.482, 13.411], [-0.244, 5.215, 13.611], [-1.253, 12.585, 13.609], [-3.03, 7.684, 13.613], [1.54, 11.364, 15.438], [-0.714, 7.675, 15.745], [3.778, 7.668, 15.755], [1.535, 3.665, 15.724], [-0.776, 5.031, 17.526], [-3.018, 8.74, 17.681], [1.523, 8.86, 17.541], [-0.699, 12.388, 17.525], [1.547, 6.228, 19.33], [-0.729, 9.949, 19.5], [-0.785, 2.568, 19.475], [-3.016, 6.228, 19.441], [1.543, 11.187, 21.369], [3.718, 7.376, 21.3], [-0.605, 7.368, 21.282], [1.473, 3.762, 21.318]]}, "structure_relaxed_in_r2scan": {"lattice_angstrom": [[4.557, 7.369, 0.0], [-4.557, 7.369, 0.0], [-2.873, -2.298, 35.395]], "species": ["Bi", "Bi", "Bi", "Bi", "Er", "Er", "Er", "Er", "O", "O", "O", "O", "O", "O", "O", "O", "O", "Er", "Ga", "Ga", "Ga", "Ga", "Ga", "Ga", "O", "O", "O", "O", "O", "O", "O", "O", "O", "Ga", "Ga", "Ga", "Ga", "Ga", "Ga", "O", "O", "O", "O", "O", "O", "O", "O", "O", "Ga", "Ga", "Ga", "Ga", "Ga", "Ga", "O", "O", "O", "O", "O", "O", "O", "O", "O", "Ga", "Ga", "Ga", "Ga", "Ga", "Ga", "O", "O", "O", "O", "O", "O", "O", "O", "O", "Ga", "Ga", "Ga", "Ga", "Ga", "Ga", "O", "O", "O", "O", "O", "O", "O", "O", "O", "Ga", "Ga", "Ga", "Ga", "Ga", "Ga", "O", "O", "O", "O", "O", "O", "O", "O", "O", "Ga", "Ga", "Ga", "Ga", "Ga", "Ga", "O", "O", "O", "O", "O", "O", "O", "O", "O", "Ga", "Ga", "Ga", "Ga", "Ga", "Ga", "O", "O", "O", "O", "O", "O", "O", "O", "O", "Ga", "Ga", "Ga", "Ga", "Ga", "Ga", "Er", "O", "O", "O", "O", "O", "O", "O", "O", "O", "Er", "Er", "Er", "Er", "Bi", "Bi", "Bi", "Bi", "Er", "Er", "Er", "Er", "Bi", "Bi", "Bi", "Bi", "Er", "Er", "Er", "Er"], "cartesian_positions_angstrom": [[-0.095, 10.704, -12.763], [2.261, 7.348, -12.305], [-2.572, 7.128, -12.509], [-0.144, 3.749, -12.512], [-0.354, 8.18, -10.766], [-1.957, 11.974, -10.807], [1.804, 11.165, -10.326], [0.471, 1.668, -10.387], [0.779, 9.326, -9.317], [-1.983, 8.561, -9.101], [0.047, 6.58, -9.133], [-2.684, 5.604, -9.111], [-0.193, 11.555, -9.393], [1.312, 3.48, -9.299], [2.544, 5.819, -9.049], [4.368, 7.589, -9.08], [-1.293, 2.612, -9.177], [2.259, 7.88, -8.644], [0.043, 13.221, -8.582], [-1.63, 6.856, -8.361], [0.979, 5.175, -8.294], [0.098, 10.254, -7.772], [1.886, 2.492, -7.806], [-1.378, 3.053, -7.382], [0.119, 4.033, -7.021], [0.04, 8.633, -6.668], [1.554, 11.15, -6.967], [-1.462, 11.008, -7.003], [1.535, 6.191, -6.631], [-0.024, 13.467, -6.666], [-1.53, 6.295, -6.581], [-3.074, 8.596, -6.57], [3.026, 8.67, -6.651], [-1.504, 7.982, -5.575], [-0.012, 0.521, -5.6], [1.497, 7.95, -5.557], [3.042, 5.155, -5.684], [0.03, 5.284, -5.518], [-3.062, 5.227, -5.64], [3.036, 6.993, -4.599], [0.008, 6.998, -4.558], [-3.068, 6.958, -4.572], [-1.515, 4.542, -4.652], [-0.011, 11.912, -4.61], [1.55, 4.564, -4.581], [-1.518, 9.42, -4.338], [-0.006, 2.083, -4.405], [1.522, 9.434, -4.352], [-1.519, 2.919, -3.778], [0.0, 10.288, -3.778], [1.519, 2.919, -3.778], [3.038, 6.838, -2.711], [0.0, 6.838, -2.711], [-3.038, 6.838, -2.711], [-1.519, 7.698, -2.136], [0.0, 0.329, -2.136], [1.519, 7.698, -2.136], [3.038, 5.181, -1.928], [0.0, 5.181, -1.928], [-3.038, 5.181, -1.928], [-1.519, 2.778, -1.917], [0.0, 10.147, -1.917], [1.519, 2.778, -1.917], [-1.519, 4.521, -0.912], [0.0, 11.89, -0.912], [1.519, 4.521, -0.912], [-1.519, 9.18, -0.887], [0.0, 1.811, -0.887], [1.519, 9.18, -0.887], [-1.519, 10.923, 0.118], [0.0, 3.554, 0.118], [1.519, 10.923, 0.118], [3.038, 8.52, 0.129], [0.0, 8.52, 0.129], [-3.038, 8.52, 0.129], [-1.519, 6.003, 0.337], [0.0, 13.372, 0.337], [1.519, 6.003, 0.337], [3.038, 6.863, 0.912], [0.0, 6.863, 0.912], [-3.038, 6.863, 0.912], [-1.519, 10.782, 1.979], [0.0, 3.413, 1.979], [1.519, 10.782, 1.979], [-1.519, 4.273, 2.554], [0.0, 11.642, 2.554], [1.519, 4.273, 2.554], [-1.519, 9.124, 2.762], [0.0, 1.755, 2.762], [1.519, 9.124, 2.762], [3.038, 6.722, 2.774], [0.0, 6.722, 2.774], [-3.038, 6.722, 2.774], [3.038, 8.465, 3.778], [0.0, 8.465, 3.778], [-3.038, 8.465, 3.778], [-1.519, 5.754, 3.804], [0.0, 13.123, 3.804], [1.519, 5.754, 3.804], [-1.535, 7.487, 4.824], [0.017, 0.118, 4.825], [1.52, 7.477, 4.818], [3.037, 5.106, 4.846], [0.002, 5.106, 4.846], [-3.038, 5.107, 4.83], [-1.502, 2.572, 5.033], [-0.016, 9.941, 5.033], [1.52, 2.568, 5.067], [-1.524, 10.819, 5.629], [0.007, 3.45, 5.63], [1.52, 10.798, 5.539], [1.522, 7.212, 6.678], [0.017, 14.671, 6.686], [-1.532, 7.301, 6.686], [3.031, 8.135, 7.205], [0.012, 8.134, 7.204], [-3.036, 8.174, 7.34], [1.522, 10.672, 7.405], [-0.019, 3.271, 7.499], [-1.494, 10.64, 7.498], [-0.014, 13.048, 7.544], [-1.5, 5.678, 7.544], [1.522, 5.63, 7.606], [3.008, 9.669, 8.304], [0.036, 9.668, 8.301], [-3.036, 5.066, 8.477], [-3.034, 9.686, 8.513], [3.054, 5.027, 8.68], [-0.011, 5.028, 8.68], [1.522, 9.004, 9.388], [1.524, 3.926, 9.618], [-1.374, 9.09, 9.586], [-0.135, 1.721, 9.586], [-1.605, 4.048, 9.612], [0.097, 11.419, 9.611], [-3.034, 6.562, 9.898], [0.005, 6.431, 9.941], [3.04, 6.43, 9.942], [1.523, 7.419, 10.468], [-1.432, 7.478, 10.716], [4.478, 7.475, 10.714], [-1.349, 2.692, 11.017], [-0.152, 10.06, 11.014], [1.529, 3.178, 11.396], [-3.032, 5.067, 11.502], [-3.029, 8.678, 11.67], [2.975, 8.322, 11.661], [0.077, 8.322, 11.661], [1.527, 10.388, 11.943], [-0.133, 3.671, 12.054], [-1.367, 11.041, 12.053], [-1.661, 6.387, 12.388], [0.155, 13.758, 12.388], [1.527, 6.336, 13.036], [1.527, 8.526, 13.418], [-0.219, 5.289, 13.613], [-1.284, 12.658, 13.613], [-3.031, 7.709, 13.628], [1.53, 11.366, 15.253], [-0.693, 7.668, 15.645], [3.748, 7.673, 15.653], [1.53, 3.664, 15.582], [-0.791, 5.042, 17.354], [-3.021, 8.744, 17.505], [1.52, 8.847, 17.413], [-0.694, 12.41, 17.345], [1.539, 6.217, 19.13], [-0.731, 9.978, 19.28], [-0.776, 2.586, 19.27], [-3.013, 6.245, 19.221], [1.548, 11.228, 21.093], [3.702, 7.382, 21.049], [-0.588, 7.413, 21.024], [1.487, 3.769, 21.072]]}}], "notes_on_the_results": {"why_null": "Values of barrier_standard_error_eV, barrier_standard_error_is and rough_electron_barriers_at_the_semiconductors_upper_and_lower_faces_from_the_field_in_its_middle_eV that aren't known to be sound are left out.", "notes": ["in cells 1 and 2 one or more of the contact's atoms have at least four O neighbours, as in their oxide, which the mixed layer's thickness can miss; the barrier is that of this reacted interface", "in cells 1 and 2 the two interfaces together hold much more O than the semiconductor's formula gives, as the search could add and remove atoms; a real contact with less O to draw on could have another barrier", "at electron barriers under 0.31 eV the Fermi level is inside r²SCAN's own conduction band, whose electrons may hold the barrier up", "in all of its cells the two crystals have mixed, so the interface isn't abrupt: the barrier there is that of the mixed layer found, and not of the contact's own crystal and face, and the interface energy includes the heat of that reaction, as far as this thin cell and short search let it go", "the search could add or remove atoms at the chemical potentials given, as if from a reservoir, and the interface energy includes what that gained; had the two crystals been their only source, with pure elements left over, the same cells would give −0.57 J/m², or less if those elements reacted in turn", "the valence edge is the highest level on the k-mesh, without spin–orbit coupling, so the gap and the hole barrier may be a little over this method's converged values", "the bulk lattices, and any relaxation that isn't's, with its printed forces, are from older builds, which hold a lanthanide's 4f shell in the core by other PAW files: pslibrary's, with an added f projector"]}, "run_times": ["structure search with the learned potential PET-MAD, 2 runs (174 to 188 atoms): 587 to 612 s each on 16 vCPUs (Intel Xeon).", "r²SCAN relaxation, 2 runs (174 to 188 atoms): 430 to 624 s each on 16 vCPUs (Intel Xeon).", "r²SCAN single point of a contact's cell, 2 runs (174 to 188 atoms): 138 to 181 s each on 32 vCPUs (Intel Xeon).", "r²SCAN single point of the bulk semiconductor in the DFT code (10 atoms): 6 s on 16 vCPUs (AMD EPYC).", "r²SCAN single points of the bulk references in the DFT code, 6 runs (2 to 10 atoms): 3 to 8 s each on 8 vCPUs (AMD EPYC, Intel Xeon)."]}